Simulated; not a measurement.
{"formula": "Nb2Se", "space_group": "P4/nmm", "property": "Bader charges", "method": {"name": "r²SCAN+rVV10, with Bader's analysis of the density", "program": "our DFT code", "known_error": "In our tests on over 100 crystals, our DFT code's and VASP's mean charges of an element differed by 0.01 e in the median, and by about 0.3 e at most, in perchlorates, where our DFT code's match a calculation with all the electrons."}, "notes": ["Sites are numbered by element in the order of the structure's list, and are given only where an element's atoms differ by 0.05 e or more.", "A Bader charge is not an oxidation state: in a salt it's usually smaller, and in an alloy it also counts how the atoms share the space.", "Our own script averages the atoms' charges, and gives any maximum of the density on a bond between two like atoms of a non-metal or metalloid to those atoms.", "Electrons between the atoms, as in an electride, count as an atom's unless the density has a maximum there."], "caution": "The crystal's structure or ground state is in some doubt; see the notes after the results.", "structure": {"origin_choice": 2, "cell": {"a": 3.389, "c": 9.931}, "sites": [["Nb", "2c", 0.25, 0.25, 0.076], ["Nb", "2c", 0.25, 0.25, 0.7565], ["Se", "2c", 0.25, 0.25, 0.3606]], "relaxed_in": "r²SCAN+rVV10", "starting_structure": "a calculated one from the Alexandria database"}, "values": {"mean_charges_e": {"Nb": 0.48, "Se": -0.96}, "charges_of_unlike_sites_e": {"Nb1": 0.29, "Nb2": 0.67}, "mean_basin_volumes_Å3": {"Nb": 16.6, "Se": 23.9}}, "ground_state": {"method": "r²SCAN+rVV10", "program": "our DFT code", "energy_above_hull_meV_per_atom": 7, "magnetic_order": "none"}, "notes_on_the_results": {"notes": ["The remaining notes are on the crystal's structure and ground state.", "The crystal lies 7 meV per atom above another structure of this formula, a measured one (COD 2106860) in space group C2/m."]}, "run_times": {"this_property": ["Our DFT code, r²SCAN+rVV10 single point with Bader charges (6 atoms, 768 k-points): 18 s on 4 vCPUs (AMD EPYC)."]}}